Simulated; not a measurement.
{"formula": "SrPtP", "space_group": "Pmc2_1", "property": "orbital make-up of the electronic states", "method": {"name": "r²SCAN, with Löwdin's projections of the states", "program": "our DFT code", "known_error": "In our tests on 61 crystals, our DFT code and VASP agreed within 0.05 eV on a centre and 1 point on a share nine times in ten, but another choice of orbitals often changes a share by 10 to 60% of itself, and typically moves a centre by 0.1 eV, or by 0.3 for an early metal's d and 0.7 for a metal's p."}, "notes": ["Our DFT code projects the states on free atoms' orbitals, made orthogonal by Löwdin's method, and our own script averages over energy, so counts and shares are approximate.", "A shell's centre is the mean energy of the middle 80% of its filled states, over all its element's atoms, and its marks are the means around their 10% and 90% points. Its count includes its share of the bonds, so a formally empty shell has one too.", "Energies are from the valence-band top, and states are counted down to −12 eV, or −17 for P 3p. A shell may have gaps between its marks, so its centre is a mean and needn't be a level. Weight in a distant band can pull a mark far out, and the centre too.", "The shares of the highest filled and the lowest empty state are means over any states that are degenerate with them. Those within 0.3 eV can differ, since a flatter band nearby can outweigh that state.", "The rest of the states lies in shells that aren't named, such as most elements' outer s, or in no orbital, as between the atoms. Most metals' empty p shells aren't projected on, so their neighbours' counts and shares take in part of that weight.", "The empty d shell of Sr is projected on for the shares, and not for the counts.", "The d shell of Sr is wide enough to take in part of the neighbours' states, so its weight in the filled states can be too high.", "These states are calculated without spin–orbit coupling, which would split Pt 5d, and could mix or swap the make-up of the band edges.", "The remaining notes are on the crystal's structure and ground state.", "With spin–orbit coupling a gap in r²SCAN is usually too narrow, so it needn't be nearer the real one than the gap without."], "caution": "The crystal's structure or ground state is in some doubt; see the notes after the results.", "structure": {"cell": {"a": 4.645, "b": 8.42, "c": 6.683}, "sites": [["Sr", "2a", 0, 0.0948, 0], ["Sr", "2a", 0, 0.3735, 0.4457], ["Pt", "2b", 0.5, 0.157, 0.6904], ["Pt", "2b", 0.5, 0.3372, 0.0748], ["P", "2b", 0.5, 0.1183, 0.3229], ["P", "2b", 0.5, 0.4248, 0.7504]], "relaxed_in": "r²SCAN", "starting_structure": "a calculated one from the Alexandria database"}, "values": {"filled_shells": {"Pt 5d": {"electrons_per_atom": 9.1, "centre_eV": -3.89, "lower_mark_eV": -5.9, "upper_mark_eV": -2.1}, "P 3p": {"electrons_per_atom": 4.2, "centre_eV": -3.67, "lower_mark_eV": -6.5, "upper_mark_eV": -0.9}}, "shares_within_0.3_eV_of_the_valence_band_top_percent": {"P 3p": 44, "Pt 5d": 34, "Sr 4d": 19, "the rest": 2}, "shares_within_0.3_eV_of_the_conduction_band_bottom_percent": {"Sr 4d": 43, "Pt 5d": 19, "P 3p": 12, "the rest": 26}, "shares_of_the_highest_filled_state_percent": {"P 3p": 49, "Pt 5d": 37, "Sr 4d": 13, "the rest": 1}, "shares_of_the_lowest_empty_state_percent": {"Pt 5d": 36, "Sr 4d": 27, "P 3p": 13, "the rest": 24}}, "ground_state": {"method": "r²SCAN", "program": "our DFT code", "energy_above_hull_meV_per_atom": 18, "magnetic_order": "none"}, "notes_on_the_results": {"notes": ["The remaining notes are on the crystal's structure and ground state.", "The crystal lies 18 meV per atom above another structure of this formula, one built by analogy with a form of BaPtP, in space group P2_13.", "In r²SCAN, a gap as narrow as this crystal's is often half the real one, or less."]}, "run_times": {"this_property": ["Our DFT code, r²SCAN single point with density of states, 2 runs (12 atoms, 140 k-points, 756-point k-mesh for the density of states): 71 to 87 s each on 16 vCPUs (Intel Xeon).", "Of these, the runs added for the analysis of the shells (methods run: r²SCAN) used 23 vCPU-minutes.", "Of these, the runs added for the analysis of the band edges (methods run: r²SCAN) used 19 vCPU-minutes.", "A calculation may also rest on runs that weren't added for it."]}}